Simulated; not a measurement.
{"formula": "La2NiIr3As4", "space_group": "P-4m2", "property": "plasma frequency and Fermi velocity", "method": {"name": "r²SCAN", "program": "The DFT code and BoltzTraP2 26.3.1", "known_error": "In our tests on 28 metals, its plasma frequencies missed the measured ones by 13% in the median and were mostly too high, most of all in the magnets Fe and FeSn, at 1.7 and 2.6 times the measured."}, "notes": ["BoltzTraP2 interpolated the bands from 1012 irreducible k-points. The sums over the Fermi surface are at 300 K, without spin–orbit coupling. The plasma frequency is Drude's, unscreened. All electrons are taken to have one mean free path λ, which isn't calculated. Correlations that make electrons heavier are left out.", "These are the figures of the magnetic order that is given, and can change much with that order.", "The remaining notes are on the crystal's structure and ground state.", "r²SCAN can give a metal moments that are too large, or that the real one lacks, and can choose the wrong order."], "caution": "The crystal's structure or ground state is in some doubt; see the notes after the results.", "values": {"plasma_frequency_eV": 3.38, "rms_fermi_velocity_1e5_m_per_s": 4.21, "resistivity_times_mean_free_path_1e-16_ohm_m2": 20.2, "lowest_plasma_frequency_eV": 1.94, "highest_plasma_frequency_eV": 3.9, "resistivity_times_mean_free_path_along_best_axis_1e-16_ohm_m2": 15.2, "resistivity_times_mean_free_path_along_worst_axis_1e-16_ohm_m2": 58.0}, "structure": {"cell": {"a": 4.348, "c": 9.827}, "sites": [["La", "2g", 0, 0.5, 0.2508], ["Ni", "1a", 0, 0, 0], ["Ir", "1b", 0.5, 0.5, 0], ["Ir", "2g", 0, 0.5, 0.6157], ["As", "1c", 0.5, 0.5, 0.5], ["As", "1d", 0, 0, 0.5], ["As", "2g", 0, 0.5, 0.8683]], "relaxed_in": "r²SCAN", "starting_structure": "a calculated one from the Alexandria database"}, "ground_state": {"method": "r²SCAN", "program": "dft", "energy_above_hull_meV_per_atom": 26, "magnetic_order": "antiferromagnetic", "kind_of_order_is_decided_in_this_method": false}, "notes_on_the_results": {"notes": ["The plasma frequency is 3.90 eV in the ab plane and 1.94 along c, with a root mean square of 3.38. On their own k-mesh, these sums have 0.46 states per eV and atom at the Fermi level.", "The resistivity times λ is 15.2 × 10⁻¹⁶ Ω m² in the ab plane and 58.0 along c, with a harmonic mean of 20.2.", "The remaining notes are on the crystal's structure and ground state.", "The magnetic order is undecided, since the lowest states are too close to rank with confidence."]}, "run_times": {"this_property": ["r²SCAN single point with band energies, 11 runs (20 atoms, 256 k-points, spin-polarised): from 68 s (bands at 40 k-points) to 4.2 min (bands at 396 k-points) on 16 vCPUs (AMD EPYC), summing to 36 min.", "BoltzTraP2, band interpolation and Boltzmann transport, 5 runs (20 atoms, 22 bands): from 5 s (40 irreducible k-points) to 13 s (1,012 irreducible k-points) on 4 vCPUs (Intel Xeon), summing to 36 s.", "Together these used 9.6 vCPU-hours."]}}